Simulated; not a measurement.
{"formula": "MnAl2O4", "space_group": "Fd-3m", "property": "relaxed structure and ground state", "method": {"name": "PBE0", "program": "dft", "in_general": "The crystal is relaxed with density functional theory in a plane-wave PAW code, using PBE0, a hybrid functional with a quarter of exact exchange, with spin. DFT starts from a learned potential's guess (PET-MAD or PET-OMat) where that lies near the starting structure, and from the starting structure too where the guess goes far. A few collinear magnetic orders are tried wherever a moment survives, and the relaxation keeps the starting symmetry unless such an order lowers it. All this is at 0 K, for perfectly ordered crystals, without zero-point energy, spin–orbit coupling, a Hubbard U or long-range dispersion forces. Here r²SCAN relaxes each crystal first and searches its magnetic orders. PBE0 then relaxes it again on a coarser k-mesh, and its energy is corrected to the usual mesh by the change that r²SCAN shows between the two. In HSE06, where we tested it, that leaves an error of about 2 meV per atom in an insulator, and up to 20 in a metal. Where both functionals give a crystal no moments and a gap of over 0.15 eV, and r²SCAN shows that the coarser mesh displaces its structure, that is corrected in the same way."}, "values": {"volume_Å3_per_atom": 9.82, "density_g_per_cm3": 4.18, "formation_energy_eV_per_atom": -2.858, "band_gap_eV": 5.35, "least_direct_gap_eV": 5.35, "magnetic_order": "antiferromagnetic", "net_spin_moment_μB_per_formula_unit": 0.0, "largest_atomic_spin_moment_μB": 4.01}, "structure": {"origin_choice": 2, "cell": {"a": 8.192}, "sites": [["Mn", "8a", 0.125, 0.125, 0.125], ["Al", "16d", 0.5, 0.5, 0.5], ["O", "32e", 0.2664, 0.2664, 0.2664]], "relaxed_in": "PBE0", "starting_structure": "a calculated one from the Materials Project", "before_relaxation": {"space_group": "Fd-3m", "origin_choice": 2, "cell": {"a": 8.187}, "sites": [["Mn", "8a", 0.125, 0.125, 0.125], ["Al", "16d", 0.5, 0.5, 0.5], ["O", "32e", 0.2664, 0.2664, 0.2664]]}}, "notes_on_the_results": {"notes": ["Relaxed MnAl₂O₄: space group Fd-3m, 14 atoms in the primitive cell, 9.82 Å³ per atom, 4.18 g/cm³", "Neighbours: Mn has 4 O at 2.01 Å [MnO₄ tetrahedron]. Al has 6 O at 1.92 Å [AlO₆ octahedron, angles 82 to 98°]. O has 3 Al at 1.92 Å and 1 Mn at 2.01 Å. The shortest Al–Al distance is 2.90 Å, Mn–Al 3.40 Å and Mn–Mn 3.55 Å.", "Formation energy: −2.858 eV per atom, from antiferromagnetic δ-Mn (space group Im-3m, not its usual form), fcc Al (space group Fm-3m) and O₂ molecules.", "Magnetism: antiferromagnetic, with no net moment. Spins are opposed in all of the Mn–Mn pairs at 3.55 Å. The spins form alternating (100) layers, 2.0 Å apart. The moments within atomic spheres, whose radii are about 0.4 of each atom's shortest bond and so grow with it, are Mn ±4.01, O ±0.04 μB. r²SCAN searched the magnetic orders from five collinear starts, and its best with opposed spins was then relaxed in PBE0, as were parallel spins. In PBE0 it lies 29 meV per Mn below them. In r²SCAN itself, the best order with opposed spins lies 40 meV per Mn below parallel spins.", "r²SCAN had relaxed the crystal to 9.83 Å³ per atom.", "Band gap (PBE0): 5.35 eV, direct, at Γ. On this structure r²SCAN's gap is 3.21 eV, and direct."]}, "run_times": {"this_calculation": ["r²SCAN single point, 12 runs (spin-polarised): from 4 s (14 atoms, 4×4×4 k-mesh) to 9 s (14 atoms, 7×7×7 k-mesh) on 4 vCPUs (AMD EPYC), summing to 74 s.", "r²SCAN relaxation (14 atoms, 4×4×4 k-mesh, spin-polarised, 5 steps): 7 s on 4 vCPUs (AMD EPYC).", "PBE0 single point, 2 runs (14 atoms, 3×3×3 k-mesh, spin-polarised): 10 to 11 s each on 16 vCPUs (AMD EPYC).", "PBEsol+U single point, 2 runs (14 atoms, 16 k-points, spin-polarised): 3 to 4 s each on 4 vCPUs (AMD EPYC).", "PBE0 single point, 2 runs (14 atoms, 3×3×3 k-mesh, spin-polarised): 11 to 25 s each on 16 vCPUs (AMD EPYC).", "PBE0 relaxation, 2 runs (14 atoms, 3×3×3 k-mesh, spin-polarised): 18 s (4 steps) and 26 s (3 steps) on 16 vCPUs.", "r²SCAN single point with band energies, 2 runs (14 atoms, 7×7×7 k-mesh, spin-polarised): 12 s (bands at 9 k-points) and 13 s (bands at 32 k-points) on 4 vCPUs (AMD EPYC).", "PBE0 single point with band energies (14 atoms, 4×4×4 k-mesh, bands at 1 k-point, spin-polarised): 74 s on 16 vCPUs (Intel Xeon).", "Together these used 54 vCPU-minutes."]}}